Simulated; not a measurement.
{"material": "amorphous SiO₂/largely crystalline HfO₂ with an oxide layer of Cs, at 3.6×10¹⁴ cations/cm²", "family": "thinner and thicker dipole layers between amorphous silica and largely crystalline hafnia", "design": {"dopant": "Cs", "codopant": null, "share": 50, "cations": 4}, "added_cations_1e14_per_cm2": {"Cs": 3.63}, "method": "Learned potentials made this structure. NEP89 quenched the two films, and PET-MAD relaxed them, and then, with every mass set to 25 u, melted the middle of the stack at 5000 K, held it at 3200 K for 4.5 ps, cooled it to 1400 K in 9 ps and then to 100 K, and relaxed it. r²SCAN at 500 eV (PAW, Γ point, dipole correction) then relaxed it for up to 12 steps, towards 0.12 eV/Å. Atoms tagged 0 stayed where the potentials put them, and those tagged 2 moved as one body. The undoped stacks' and crystalline oxides' values were calculated beforehand in the DFT code, with the same PAW files. A threshold shift is the vacuum step of a blank, which is the same stack with a layer of HfO₂, less this stack's. The blank's layer has as many cations as this one. What HSE06 adds to the blank is taken from a blank with eight. No cell was tested for whether bonds still join the silica to the hafnia.", "check_against_measurements": "At this dose the method failed its check. With La, Al and Y, mean shifts from the blank were 0.165 V off, where predicting no shift gives 0.166, though the three came out in the measured order. From the stack with no layer, which wasn't the check's zero, they were 0.05 V off. The measured values were interpolated or scaled from other doses, and the other elements and quantities are unchecked at this one. No measured shift was compared for Cs.", "limits": "There is no silicon channel, gate metal or fixed charge, and the layer was put at the interface by hand. The potentials have no explicit long-range electrostatics. PET-MAD's energies favour large dipoles more than r²SCAN's do, so it probably exaggerates differences between layers. The slab's free faces can set its gap. The melt's height is fixed by an assumed volume for each oxide, which the added thickness mostly repeats.", "note": "This is one small glass. Its step scatters from glass to glass by 0.6 to 1.2 V, depending on the layer, so only the mean of many is a prediction. A state's shares are as the DFT code divides it among the atoms, and another division would give other shares.", "zero_of_the_shifts": "The blank only adds HfO₂ to HfO₂, which should shift nothing, yet its vacuum step lies 0.21 ± 0.05 V from that of the stack with no layer, for an unknown cause. So the zero of these shifts is unsure by about that much, and those from the blank were mostly more negative than the measured ones.", "threshold_shift_of_all_cells_V": {"mean": -1.535, "standard_error": 0.116, "cells": 126, "mean_from_the_stack_with_no_layer": -1.317}, "r2SCAN": {"vacuum_step_hafnia_less_silica_eV": -0.914, "slab_gap_eV": 3.257, "highest_filled_state_shares": {"Si": 0.06, "O": 0.94, "Hf": 0.0, "Cs": 0.01}, "lowest_empty_state_shares": {"Si": 0.01, "O": 0.41, "Hf": 0.49, "Cs": 0.08}, "threshold_shift_V": -0.645, "largest_force_left_eV_per_angstrom": 0.127, "dopants": {"Cs": {"effective_coordination_number": 5.98, "oxygen_bond_angstrom": 3.091, "share_of_its_oxygens_on_Si": 0.78, "share_of_its_oxygens_on_Hf": 0.35}}, "Si_O_Si_bridges": 45, "oxygens_on_one_Si": 6, "O_O_bonds": 0}, "structure_from_the_learned_potentials": {"cell_angstrom": [10.5, 10.5, 29.0], "elements": "Si O Si O Si O Si Si O O O Si O Si O O O Si O O O O Si O Si O O O O Si O O O O O O Si Si Si Si Si O O O O O Si O O O O O O O O O Si O O O Si Si O O O Si O Si O O Si Si O O Hf Hf O O Hf O Hf O O O O Hf Hf O Hf O Hf O O Hf O O O O O Hf O Hf O O O O Hf O O O O Hf O O Hf O O Hf Hf O O Hf O Hf Hf O Hf O O O Hf O O O Hf O O O O O O Hf Hf O O Cs O Cs Cs Cs", "tags": "010100001111110111111101100110010010111010000111100000100001010011010010121221122121122112221112211121211111221211112211122212121221221222121222111111", "positions_angstrom": [[3.743, 9.258, 7.533], [5.683, 3.324, 11.004], [0.996, 9.025, 6.692], [3.782, 1.714, 11.549], [5.669, 6.847, 7.699], [3.729, 0.395, 7.747], [1.188, 6.043, 6.372], [9.689, 3.949, 6.141], [9.022, 9.318, 12.946], [2.278, 7.809, 12.632], [0.659, 2.73, 11.703], [8.71, 0.423, 9.266], [1.33, 7.228, 10.28], [1.445, 4.007, 11.072], [6.398, 7.084, 9.124], [8.082, 6.975, 13.865], [5.281, 1.929, 13.621], [6.998, 3.956, 11.702], [0.291, 4.548, 10.107], [8.45, 9.402, 9.165], [6.642, 4.084, 13.283], [3.025, 1.13, 14.48], [3.985, 4.706, 6.494], [9.668, 1.418, 13.215], [3.912, 1.176, 13.134], [5.349, 4.508, 5.568], [6.988, 3.467, 7.402], [9.185, 0.936, 10.757], [3.651, 10.038, 12.726], [10.188, 5.199, 8.807], [9.614, 4.097, 7.768], [0.997, 9.972, 13.433], [8.946, 6.193, 9.091], [3.477, 3.138, 6.732], [1.686, 5.255, 12.122], [4.702, 2.614, 8.814], [6.17, 3.03, 14.502], [8.777, 7.715, 12.68], [4.269, 2.827, 10.414], [4.295, 1.884, 7.429], [9.625, 2.09, 11.748], [2.595, 9.152, 6.384], [4.532, 5.652, 7.744], [8.241, 4.316, 5.436], [0.747, 9.041, 8.302], [2.897, 3.738, 10.392], [1.24, 6.807, 11.851], [7.997, 7.674, 11.222], [10.265, 7.008, 12.429], [8.18, 1.117, 6.397], [0.695, 7.567, 6.025], [9.844, 1.242, 8.407], [0.072, 10.287, 6.204], [0.232, 5.026, 5.555], [1.735, 9.686, 10.846], [2.716, 5.594, 5.969], [6.854, 4.629, 6.25], [5.634, 1.477, 6.617], [7.288, 1.22, 8.808], [8.458, 3.226, 11.676], [9.772, 1.103, 6.755], [9.923, 10.402, 13.73], [5.046, 8.304, 7.197], [3.22, 8.6, 8.926], [7.2, 5.331, 10.914], [7.691, 6.612, 10.036], [6.85, 6.189, 6.76], [1.697, 8.651, 9.564], [0.929, 5.877, 7.983], [10.278, 2.436, 5.957], [2.152, 9.44, 12.418], [7.044, 1.832, 7.312], [9.599, 10.122, 17.97], [3.054, 3.034, 21.552], [3.688, 10.488, 16.12], [1.805, 6.525, 23.138], [5.908, 4.78, 23.562], [7.111, 10.482, 17.562], [0.364, 1.072, 18.242], [0.658, 4.776, 23.564], [1.806, 3.028, 23.138], [6.879, 6.498, 17.627], [8.303, 3.027, 21.552], [4.59, 8.695, 16.094], [9.629, 1.383, 19.896], [9.717, 8.276, 22.034], [7.055, 3.028, 23.138], [5.094, 1.236, 16.349], [5.592, 1.371, 18.338], [0.661, 8.276, 23.558], [4.468, 8.28, 22.034], [5.582, 10.029, 21.748], [4.277, 6.31, 17.851], [5.754, 4.642, 17.658], [6.867, 4.665, 19.414], [0.66, 1.278, 23.561], [8.302, 6.531, 21.551], [1.832, 1.409, 19.535], [1.914, 8.22, 19.064], [5.356, 8.05, 17.938], [3.101, 4.781, 23.51], [8.007, 6.498, 19.497], [0.331, 6.524, 21.748], [5.674, 4.086, 15.649], [7.098, 1.285, 19.746], [4.49, 10.033, 18.178], [8.165, 9.944, 19.408], [9.307, 8.129, 19.873], [0.333, 3.028, 21.748], [3.052, 10.027, 21.55], [4.291, 1.322, 19.945], [9.718, 4.776, 22.035], [9.598, 2.377, 17.402], [4.289, 8.17, 19.849], [8.269, 1.143, 16.43], [4.402, 3.143, 18.071], [8.352, 1.281, 23.51], [1.804, 10.026, 23.135], [2.916, 9.936, 19.409], [4.193, 4.831, 20.033], [2.028, 0.062, 17.361], [9.718, 1.278, 22.034], [5.91, 1.278, 23.563], [7.054, 6.529, 23.137], [8.251, 3.056, 19.399], [3.102, 8.278, 23.508], [2.914, 6.437, 19.428], [3.102, 1.28, 23.503], [9.335, 4.859, 19.794], [8.349, 4.779, 23.506], [4.468, 4.779, 22.035], [1.871, 4.763, 18.966], [8.353, 8.279, 23.51], [8.302, 10.03, 21.553], [3.002, 3.203, 19.505], [5.581, 3.028, 21.75], [3.052, 6.528, 21.551], [5.91, 8.281, 23.561], [7.055, 2.834, 17.687], [0.329, 10.027, 21.748], [6.874, 8.377, 19.312], [4.47, 1.278, 22.032], [7.056, 10.028, 23.139], [5.581, 6.53, 21.747], [7.496, 2.226, 14.982], [9.515, 4.541, 14.495], [9.524, 0.001, 15.296], [5.218, 6.76, 13.978], [0.176, 7.867, 16.7], [5.888, 9.745, 10.551]]}, "structure_after_r2SCAN": {"cell_angstrom": [10.5, 10.5, 29.0], "elements": "Si O Si O Si O Si Si O O O Si O Si O O O Si O O O O Si O Si O O O O Si O O O O O O Si Si Si Si Si O O O O O Si O O O O O O O O O Si O O O Si Si O O O Si O Si O O Si Si O O Hf Hf O O Hf O Hf O O O O Hf Hf O Hf O Hf O O Hf O O O O O Hf O Hf O O O O Hf O O O O Hf O O Hf O O Hf Hf O O Hf O Hf Hf O Hf O O O Hf O O O Hf O O O O O O Hf Hf O O Cs O Cs Cs Cs", "tags": "010100001111110111111101100110010010111010000111100000100001010011010010121221122121122112221112211121211111221211112211122212121221221222121222111111", "positions_angstrom": [[3.743, 9.258, 7.533], [5.681, 3.266, 10.96], [0.996, 9.025, 6.692], [3.703, 1.632, 11.415], [5.669, 6.847, 7.699], [3.729, 0.395, 7.747], [1.188, 6.043, 6.372], [9.689, 3.949, 6.141], [9.032, 9.31, 12.934], [2.271, 7.772, 12.621], [0.67, 2.694, 11.632], [8.707, 0.408, 9.253], [1.349, 7.205, 10.261], [1.449, 3.996, 11.059], [6.398, 7.084, 9.124], [8.096, 6.967, 13.871], [5.254, 1.898, 13.366], [7.001, 3.929, 11.62], [0.298, 4.557, 10.104], [8.452, 9.392, 9.127], [6.577, 4.131, 13.168], [3.023, 1.154, 14.373], [3.985, 4.706, 6.494], [9.73, 1.397, 13.178], [3.862, 1.158, 13.013], [5.349, 4.508, 5.568], [6.988, 3.467, 7.402], [9.165, 0.904, 10.749], [3.654, 9.981, 12.705], [10.188, 5.199, 8.807], [9.614, 4.097, 7.768], [1.015, 9.919, 13.43], [8.946, 6.193, 9.091], [3.477, 3.138, 6.732], [1.672, 5.235, 12.12], [4.702, 2.614, 8.814], [6.084, 2.991, 14.28], [8.775, 7.704, 12.676], [4.252, 2.808, 10.386], [4.295, 1.884, 7.429], [9.633, 2.069, 11.718], [2.595, 9.152, 6.384], [4.532, 5.652, 7.744], [8.241, 4.316, 5.436], [0.747, 9.041, 8.302], [2.914, 3.766, 10.394], [1.23, 6.78, 11.829], [7.972, 7.649, 11.231], [10.257, 7.005, 12.393], [8.18, 1.117, 6.397], [0.695, 7.567, 6.025], [9.844, 1.242, 8.407], [0.072, 10.287, 6.204], [0.232, 5.026, 5.555], [1.719, 9.665, 10.84], [2.716, 5.594, 5.969], [6.854, 4.629, 6.25], [5.634, 1.477, 6.617], [7.288, 1.22, 8.808], [8.464, 3.205, 11.65], [9.772, 1.103, 6.755], [9.955, 10.387, 13.708], [5.046, 8.304, 7.197], [3.22, 8.6, 8.926], [7.189, 5.296, 10.828], [7.691, 6.61, 10.021], [6.85, 6.189, 6.76], [1.698, 8.637, 9.557], [0.929, 5.877, 7.983], [10.278, 2.436, 5.957], [2.148, 9.396, 12.396], [7.044, 1.832, 7.312], [9.781, 9.416, 17.753], [2.981, 2.533, 21.117], [3.8, 10.142, 15.753], [1.732, 6.025, 22.704], [5.835, 4.28, 23.128], [7.165, 10.01, 17.302], [0.214, 0.55, 17.645], [0.586, 4.276, 23.13], [1.733, 2.527, 22.704], [6.688, 6.006, 17.31], [8.23, 2.527, 21.118], [4.524, 8.302, 15.693], [9.532, 0.848, 19.438], [9.644, 7.775, 21.6], [6.982, 2.528, 22.704], [5.475, 0.653, 15.903], [5.548, 0.876, 18.071], [0.588, 7.776, 23.124], [4.395, 7.779, 21.599], [5.509, 9.529, 21.314], [4.098, 5.928, 17.438], [5.455, 4.249, 17.56], [6.804, 4.19, 19.09], [0.588, 0.778, 23.127], [8.229, 6.03, 21.117], [1.673, 0.926, 18.992], [1.825, 7.759, 18.645], [5.29, 7.613, 17.576], [3.028, 4.281, 23.076], [7.941, 6.024, 19.085], [0.258, 6.024, 21.314], [5.466, 3.852, 15.481], [6.989, 0.827, 19.44], [4.411, 9.627, 17.757], [8.202, 9.447, 19.009], [9.243, 7.586, 19.487], [0.26, 2.528, 21.313], [2.979, 9.527, 21.116], [4.13, 0.807, 19.556], [9.645, 4.276, 21.601], [9.322, 1.958, 17.124], [4.206, 7.716, 19.413], [7.832, 0.962, 16.059], [4.218, 2.513, 17.637], [8.279, 0.781, 23.075], [1.731, 9.526, 22.701], [2.782, 9.505, 18.962], [4.183, 4.322, 19.493], [2.021, -0.381, 16.858], [9.645, 0.778, 21.6], [5.837, 0.778, 23.129], [6.981, 6.028, 22.703], [8.216, 2.567, 18.987], [3.03, 7.778, 23.074], [2.776, 5.995, 19.017], [3.029, 0.779, 23.069], [9.276, 4.354, 19.378], [8.276, 4.279, 23.072], [4.395, 4.279, 21.6], [1.777, 4.301, 18.584], [8.28, 7.778, 23.076], [8.229, 9.529, 21.118], [2.832, 2.677, 19.07], [5.509, 2.528, 21.315], [2.98, 6.028, 21.117], [5.838, 7.78, 23.126], [6.882, 2.379, 17.367], [0.256, 9.527, 21.314], [6.823, 7.908, 18.922], [4.397, 0.778, 21.598], [6.983, 9.528, 22.705], [5.508, 6.03, 21.312], [7.462, 2.213, 14.6], [9.365, 4.442, 14.663], [9.568, -0.007, 15.271], [5.19, 6.627, 13.548], [0.448, 7.602, 16.018], [5.941, 9.764, 10.604]]}, "run_times": ["melt and quench of 2 cells with the learned potential PET-MAD, 64 runs (150 atoms): 2,106 to 4,467 s each on 4 vCPUs (AMD EPYC, Intel Xeon).", "r²SCAN relaxation, 127 runs (150 atoms): 109 to 1,030 s each on 16 vCPUs (AMD EPYC, Intel Xeon).", "HSE06 single point, 4 runs (150 atoms): 405 to 669 s each on 16 vCPUs (AMD EPYC, Intel Xeon)."]}